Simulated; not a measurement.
{"formula": "Rb2AgCaF6", "space_group": "P4/mmm", "property": "altermagnetism and spin splitting", "method": {"name": "r²SCAN", "program": "dft", "known_error": "Its classing of a given order agreed with a second analysis for all 137 antiferromagnets in our tests, so it is as sure as the calculated order and structure."}, "notes": ["These values belong to the calculated collinear order, which may well not be the real one, and another order would have others.", "The remaining notes are on the crystal's structure and ground state.", "Without a U, r²SCAN can turn an insulating oxide or halide with moments into a metal.", "r²SCAN can give a metal moments that are too large, or that the real one lacks, and can choose the wrong order."], "caution": "The crystal's structure or ground state is in some doubt; see the notes after the results.", "structure": {"cell": {"a": 4.428, "c": 8.747}, "sites": [["Rb", "2g", 0, 0, 0.2388], ["Ag", "1c", 0.5, 0.5, 0], ["Ca", "1d", 0.5, 0.5, 0.5], ["F", "2e", 0, 0.5, 0.5], ["F", "2f", 0, 0.5, 0], ["F", "2h", 0.5, 0.5, 0.245]], "relaxed_in": "r²SCAN", "starting_structure": "a calculated one from the Alexandria database"}, "values": {"is_altermagnet": false, "largest_spin_moment_within_a_sphere_μB": 0.54}, "ground_state": {"method": "r²SCAN", "program": "dft", "energy_above_hull_meV_per_atom": 16, "magnetic_order": "antiferromagnetic", "kind_of_order_is_decided_in_this_method": false}, "notes_on_the_results": {"notes": ["In the calculated order, spins are parallel out to 6.26 Å, and opposed in all of the Ag–Ag pairs at 8.75 Å and in none at 8.86 Å. The real crystal's pattern can be another.", "It isn't an altermagnet, since a translation takes one spin's atoms to the other's, which makes the two spins' bands the same at every k-point. None of the orders that were searched is one.", "The remaining notes are on the crystal's structure and ground state.", "The magnetic order is undecided, since the lowest states are too close to rank with confidence."]}}